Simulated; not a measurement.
{"formula": "Mn6FeCo", "space_group": "P4/mmm", "property": "orbital make-up of the electronic states", "method": {"name": "r²SCAN, with Löwdin's projections of the states", "program": "our DFT code", "known_error": "In our tests on 61 crystals, our DFT code and VASP agreed within 0.05 eV on a centre and 1 point on a share nine times in ten, but another choice of orbitals often changes a share by 10 to 60% of itself, and typically moves a centre by 0.1 eV, or by 0.3 for an early metal's d and 0.7 for a metal's p."}, "notes": ["Our DFT code projects the states on free atoms' orbitals, made orthogonal by Löwdin's method, and our own script averages over energy, so counts and shares are approximate.", "A shell's centre is the mean energy of the middle 80% of its filled states, over all its element's atoms, and its marks are the means around their 10% and 90% points. Its count includes its share of the bonds, so a formally empty shell has one too.", "Energies are from the Fermi level, and states are counted down to −12 eV. A shell may have gaps between its marks, so its centre is a mean and needn't be a level. Weight in a distant band can pull a mark far out, and the centre too.", "Densities of states are of both spins, and are converged to about 5%, except beside narrow peaks and in dips. Those at the Fermi level are averaged over about 0.1 eV, so beside a steep edge they take in its tail.", "The rest of the states lies in shells that aren't named, such as most elements' outer s, or in no orbital, as between the atoms. Most metals' empty p shells aren't projected on, so their neighbours' counts and shares take in part of that weight.", "The remaining notes are on the crystal's structure and ground state.", "r²SCAN puts the magnetic metals Cr, Fe and Co too low in energy beside many of their compounds, so one that has been made can seem unstable, most of all where that element is among its competing phases.", "r²SCAN can give a metal moments that are too large, or that the real one lacks, and can choose the wrong order.", "r²SCAN's large moments on Mn made several metals' volumes over 5% too large in our tests."], "caution": "The crystal's structure or ground state is in some doubt; see the notes after the results.", "structure": {"cell": {"a": 5.597, "c": 3.252}, "sites": [["Mn", "2e", 0, 0.5, 0.5], ["Mn", "4j", 0.2491, 0.2491, 0], ["Fe", "1b", 0, 0, 0.5], ["Co", "1d", 0.5, 0.5, 0.5]], "relaxed_in": "r²SCAN", "starting_structure": "a calculated one from the Alexandria database"}, "values": {"filled_shells": {"Mn 3d": {"electrons_per_atom": 5.7, "centre_eV": -3.21, "lower_mark_eV": -4.7, "upper_mark_eV": -1.2}, "Fe 3d": {"electrons_per_atom": 7.0, "centre_eV": -1.51, "lower_mark_eV": -3.8, "upper_mark_eV": -0.5}, "Co 3d": {"electrons_per_atom": 7.9, "centre_eV": -2.27, "lower_mark_eV": -4.3, "upper_mark_eV": -1.2}}, "states_at_the_fermi_level_per_eV_per_atom": 0.35, "mean_states_per_eV_per_atom_in_ranges_from_the_fermi_level": {"−1.5 to 0 eV": 1.05, "−0.3 to 0 eV": 0.36, "0 to 0.3 eV": 0.56, "0 to 1.5 eV": 1.14}, "shares_at_the_fermi_level_percent": {"Mn 3d": 64, "Fe 3d": 9, "Co 3d": 4, "the rest": 22}, "states_at_the_fermi_level_per_eV_per_atom_of_its_element": {"Mn 3d": 0.3, "Fe 3d": 0.27, "Co 3d": 0.12}}, "ground_state": {"method": "r²SCAN", "program": "our DFT code", "energy_above_hull_meV_per_atom": 59, "magnetic_order": "ferrimagnetic"}, "notes_on_the_results": {"notes": ["Within 1.5 eV of the Fermi level the density of states, per eV and atom and averaged over about 0.1 eV, is highest (2.26) at the lower end of that range. Within 1.5 eV of the Fermi level it is lowest (0.34) at −0.05 eV.", "The remaining notes are on the crystal's structure and ground state.", "The crystal's relaxation moved far from the starting structure.", "The crystal's relaxation began in space group Cmmm with 8 atoms in the primitive cell, and ended within 0.03 Å of the higher symmetry of space group P4/mmm."]}, "run_times": {"this_property": ["Our DFT code, r²SCAN single point with density of states (8 atoms, 539 k-points, 2,880-point k-mesh for the density of states, spin-polarised): 33 s on 16 vCPUs (AMD EPYC)."]}}